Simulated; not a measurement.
{"formula": "GdNiBC", "space_group": "P4/nmm", "property": "optical response and colour of a metal", "method": {"name": "r²SCAN", "program": "dft", "known_error": "In our tests on 21 metals, its reflectance near 633 nm missed the measured one by 4 percentage points in the median, but by 19 to 28 in copper, TiN and AuAl₂, and in an earlier test by 38 in VN."}, "notes": ["The spectrum is that of independent particles, without local fields or spin–orbit coupling. The free electrons' damping isn't calculated, but taken as 0.1 eV. The transitions between bands are smeared by 0.1 eV, and their lifetimes, which would smooth peaks and dips, are left out.", "A reflectance is a flat surface's at normal incidence, and the colour is that of its mirror reflection in daylight. They and ε are means over polarisations. The film is free-standing and has that mean ε, and the sunlight is AM1.5G. The sphere is far smaller than the wavelength, and a value for a range is a mean over photon energy.", "These are the figures of the magnetic order that is given, and can change much with that order. The plasma energy and colour can be far off if the moments are false. r²SCAN misplaces the f levels of Gd, so the transitions from or to them are unreliable.", "The lowest plasmon is taken as the first energy at which ε₁ rises through zero with an ε₂ under 2, or under 5 if that zero is sharp. The strongest peak of energy loss can lie far higher. Over 8 eV ε₁ often grazes zero, so the plasmon can be many eV wide, and another zero could have counted. Its energy hasn't been tested against measurement.", "The remaining notes are on the crystal's structure and ground state.", "r²SCAN can choose the wrong magnetic order in a metal."], "caution": "The crystal's structure or ground state is in some doubt; see the notes after the results.", "structure": {"origin_choice": 2, "cell": {"a": 3.618, "c": 7.527}, "sites": [["Gd", "2c", 0.25, 0.25, 0.3319], ["Ni", "2a", 0.75, 0.25, 0], ["B", "2c", 0.25, 0.25, 0.8588], ["C", "2c", 0.25, 0.25, 0.6602]], "relaxed_in": "r²SCAN", "starting_structure": "a calculated one, made by putting other elements into a structure from the Materials Project or the Crystallography Open Database and relaxing it with the learned potential PET-OMat"}, "values": {"unscreened_plasma_energy_of_free_electrons_eV": 3.24, "least_unscreened_plasma_energy_over_polarisations_eV": 2.89, "polarisation_of_plasmon_and_onset": "across c", "lowest_plasmon_eV": 15.72, "interband_onset_eV": null, "reflectance_percent": {"450 nm": 45, "550 nm": 49, "633 nm": 48, "650 nm": 47}, "permittivity_at_633_nm": {"ε1": 3.6, "ε2": 19}, "interband_ε2": {"0.5 eV": 13, "0.75 eV": 19, "1 eV": 22, "1.25 eV": 24, "1.5 eV": 19, "2 eV": 19, "3 eV": 10, "5 eV": 5.8}, "colour_CIELAB": {"L*": 75, "a*": -2, "b*": 3, "C*": 3}, "sunlight_absorbed_by_an_opaque_piece_percent": 51, "daylight_through_a_10_nm_film_percent": 27, "width_of_hyperbolic_range_eV": 0.0, "absorption_of_a_small_sphere_in_water_um2_per_um3": {"400 to 700 nm": 17, "700 to 1350 nm": 6.2}, "mean_interband_ε2_from_800_to_2500_nm": 20}, "ground_state": {"method": "r²SCAN", "program": "dft", "energy_above_hull_meV_per_atom": 0, "magnetic_order": "ferromagnetic", "kind_of_order_is_decided_in_this_method": false}, "notes_on_the_results": {"notes": ["The free electrons' plasma energy is 3.24 eV (3.4 across c and 2.9 along c). The plasmon is given for light polarised across c, where the crystal conducts best. That polarisation's ε₁ first rises through zero at 0.73 eV, but with an ε₂ of 22 that is too damped to count as a plasmon. The lowest zero that is sharp, or has little loss, is the plasmon at 15.72 eV.", "Up to 8 eV, the mean ε₂ of the transitions between bands has a local peak of 24 at 1.2 eV. For light polarised across c, the ε₂ of the transitions between bands is already over 1 at 0.3 eV, the lowest energy that is looked at, so no onset is given. A clear window, in which it stays under 1 just above the plasmon, is looked for only where the plasmon lies under 5 eV.", "At 633 nm, by axis, ε is 5.5 + 13i across c and 0.01 + 32i along c. Depending on the polarisation, it reflects 41% across c and 61% along c, a contrast of 19 points by the unrounded values.", "The absorption of a small sphere of it in water has no strong, clear peak between 0.5 and 5 eV, but rises to 54 μm² per μm³ by 5 eV. The sphere's plasmon needs ε₁ near −3.5 and a small ε₂.", "From 1.96 eV to 5.94 eV, ε₁ is negative for one polarisation and positive for another, and that is the widest of several such stretches. But to count as hyperbolic it has to be larger in size than ε₂ in both, and no such range is 0.05 eV wide. Within that stretch it comes nearest at 5.44 eV, where ε is 2.5 + 5.6i across c and −1.6 + 4.6i along c.", "The remaining notes are on the crystal's structure and ground state.", "The magnetic order is undecided, since the lowest states are too close to rank with confidence."]}, "run_times": {"this_property": ["r²SCAN single point with independent-particle optics (8 atoms, 1,024 k-points, 118 bands, k·p interpolation between the k-points, spin-polarised): 2.2 min on 4 vCPUs (Intel Xeon)."]}}